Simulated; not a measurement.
{"material": "an amorphous solid of 11.0% Si, 89.0% Te by atoms", "nominal_atomic_percent": {"Si": 11.0, "Te": 89.0}, "how_its_cells_were_made": "A learned potential (a NEP) cooled 6 melts of about 100 atoms (starting temperature 1200 K) at 0.7 K/ps, under 0.3 GPa, and another, PET-MAD, annealed them. VASP, in r²SCAN+rVV10 without spin, then relaxed each glass's atoms and volume at 0 K. The melts were cooled under a load, which was chosen to bring six trial glasses near their measured densities. So fast a quench leaves more disorder than a real glass has, and the composition may really crystallise or unmix.", "cells": 6, "density": {"method": "The volume that VASP's r²SCAN+rVV10 gave after the learned potential's quench.", "known_error": "It was about 4% under the measured density in 32 chalcogenide glasses and films.", "g_per_cm3": 5.33}, "thermal_conductivity": {"method": "Calculated by the harmonic theory of Allen and Feldman, in r²SCAN+rVV10 without spin, by our plane-wave PAW DFT code. That relaxed each cell's atoms again at its volume, to 0.003 eV/Å, and found its force constants by perturbation theory, at 300 eV and Γ. They were interpolated to 4×4×4 wavevectors, with the long-ranged forces of the Born charges. Those forces are left out in cells 1, 2, 5 and 6, where the filled and empty levels at that k-point, which may be a defect's, lie within 0.5 eV, and the levels there are smeared by 0.05 eV. A mode's diffusivity sums its couplings to the others by the heat flux, and we gave that sum's delta function a Gaussian's standard deviation of 0.26 to 0.27 meV, which is four spacings of the lower half of the modes. The modes have Bose–Einstein statistics, and the structure is frozen at every temperature. Anharmonicity, the long free paths of sound waves, any electrons' heat and a film's interfaces are left out.", "known_error": "It usually reads low, and it failed its check on changes. For about 35 chalcogenide glasses and films at room temperature, it gave a median of about 0.75 of the measured value, and 0.6 to 1.15 for eight in ten. Most bulk selenides read about 0.7, as did Ge₂Sb₂Te₅, the best-measured film, while one laboratory's films and two Te-rich glasses mostly read high. It followed the changes among bulk Ge–Ga–Se glasses, but among like tellurides it did worse than assuming none. Other temperatures are unchecked, and many such glasses soften or crystallise below 600 K.", "numerical_tests": "In tests on about ten chalcogenide cells, another k-point moved the value at 300 K by up to 4%, and the recommended 500 eV by about 1% at most. Leaving out the Born charges' forces lowered it by 2 to 6%. VASP's force constants, with our own sum, gave 7% more in one cell. Twice the atoms moved GeSe₂'s by −1 ± 3%.", "cautions": ["Some of these results are doubtful; see the notes after them."], "at_300_k_w_per_m_k": 0.128, "its_standard_error_over_the_cells": 0.003, "by_cell_at_300_k_w_per_m_k": {"1": 0.138, "2": 0.117, "3": 0.127, "4": 0.127, "5": 0.131, "6": 0.129}, "thermal_diffusivity_at_300_k_mm2_per_s": 0.117, "by_temperature_w_per_m_k": {"100 K": 0.122, "150 K": 0.125, "200 K": 0.127, "250 K": 0.128, "300 K": 0.128, "400 K": 0.128, "500 K": 0.129, "600 K": 0.129}, "notes_on_the_results": {"cautions": ["In cells 1, 3, 5 and 6, some interpolated modes away from Γ are imaginary, and are left out."]}}, "minimum_thermal_conductivity": {"method": "Cahill and Pohl's formula, for comparison, with the speeds of sound from Voigt's averages of VASP's r²SCAN+rVV10 elastic constants. For those a learned potential proposed how the ions follow a strain.", "known_error": "It reads high. For about 35 chalcogenides, the value at 300 K was a median 1.3 times the measured one, and 1.1 to 2.1 for eight in ten. Such cells' Young's moduli average about 14% under the measured ones, so the speeds are probably a little low.", "longitudinal_and_transverse_speeds_km_per_s": [2.14, 1.15], "at_300_k_w_per_m_k": 0.22, "at_high_temperature_w_per_m_k": 0.23}, "thermodynamics": {"method": "Our harmonic sums over the same r²SCAN+rVV10 modes of our DFT code, at constant volume.", "known_error": "They weren't checked against measurements. They leave out anharmonicity, expansion, the glass transition and the configurational entropy.", "heat_capacity_j_per_g_k": {"100 K": 0.17, "150 K": 0.188, "200 K": 0.198, "250 K": 0.203, "300 K": 0.206, "400 K": 0.209, "500 K": 0.211, "600 K": 0.212}, "vibrational_entropy_at_300_k_j_per_k_and_mole_of_atoms": 48.8, "zero_point_energy_mev_per_atom": 20.6}, "vibrations": {"method": "Our sums over the same harmonic r²SCAN+rVV10 modes and Allen–Feldman diffusivities of our DFT code, with the cells pooled. A participation ratio is 1 where all atoms share a mode's energy equally.", "known_error": "They weren't checked against measurements. In four cells of various glasses, VASP's wavenumbers agreed within about 5 cm⁻¹ (root mean square). So small a cell describes the lowest band poorly, and overstates a localised mode's participation ratio.", "columns": ["per cent of the modes", "their mean diffusivity in mm²/s", "per cent of the conductivity at 300 K", "their mean participation ratio at Γ", "per cent of the infrared intensity at Γ, by the Born charges of cells 3 and 4"], "by_wavenumber_per_cm": {"0 to 50": [25.7, 0.26, 59.4, 0.44, 10.1], "50 to 100": [35.4, 0.109, 34.0, 0.37, 26.5], "100 to 150": [17.4, 0.033, 5.0, 0.15, 22.3], "150 to 200": [10.5, 0.015, 1.3, 0.1, 4.3], "200 to 250": [0.4, 0.0, 0.0, 0.04, 0.3], "250 to 300": [0.6, 0.001, 0.0, 0.03, 0.9], "300 to 350": [5.6, 0.005, 0.2, 0.03, 22.2], "350 to 400": [3.9, 0.004, 0.1, 0.03, 13.3], "400 to 450": [0.3, 0.0, 0.0, 0.02, 0.0], "450 to 500": [0.3, 0.0, 0.0, 0.02, 0.1]}}, "run_times": ["melt and quench on a learned NEP in LAMMPS, and an anneal on PET-MAD-S 1.6, 6 runs (100 atoms): 1,074 to 1,161 s each on 4 vCPUs (AMD EPYC).", "r²SCAN+rVV10 relaxation, perturbation theory and Allen–Feldman sums in our DFT code, 4 runs (100 atoms): 3,104 to 3,547 s each on 16 vCPUs (AMD EPYC).", "r²SCAN+rVV10 relaxation, perturbation theory with a field and Allen–Feldman sums in our DFT code, 2 runs (100 atoms): 3,937 to 4,157 s each on 16 vCPUs (AMD EPYC)."]}